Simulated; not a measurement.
{"formula": "LaB2O4F", "space_group": "Pbca", "property": "lattice thermal conductivity", "of": {"temperature_K": 300}, "method": {"name": "the phonons' Boltzmann equation with three-phonon, four-phonon and isotope scattering, and wave-like tunnelling between branches, on forces from r²SCAN", "program": "The DFT code, and phono3py 4.13, with our own scripts for the force constants, the four-phonon rates and the isotopes' scattering", "known_error": "In our test of r²SCAN near 300 K on 44 crystals that are bonded in three dimensions, it lay typically 13% above single crystals' measured values and 50% above polycrystals', and one in ten was off by a factor of 2. Our first tests had four-phonon rates from the quartic constants alone. With this record's method, on r²SCAN's or r²SCAN+rVV10's forces from the DFT code, 68 crystals' conductivities near 300 K lay a median of 12% above their measured values, and missed them by a factor of 1.3 on average. Most of those have no molecular ion."}, "notes": ["The crystal is taken as perfectly ordered, and any mixing of its elements on one kind of site, as in a solid solution, would usually lower the conductivity, and greatly if their masses differ widely.", "The conductivity is a mean over directions, for the perfect lattice as it is at 0 K, whether or not that survives to this temperature.", "The force constants were fitted to the forces in 36 randomly displaced supercells, with Born charges found by perturbation theory with r²SCAN.", "The strongest bonds set the cubic forces' share, which says little of a loosely held atom.", "The carriers' medians are weighted by the heat that each mode carries, and that of the free path needn't be the product of the other two. These medians follow whichever modes still carry the heat, so more scattering can raise them.", "Branches are counted from the lowest at each wavevector.", "The phonons' mesh has 75 wavevectors, and a listed mode's share of the heat is that of all its equivalent wavevectors together. The modes nearest Γ also stand for the longer waves that the mesh misses, so their shares, and those of the lowest frequencies, depend on the mesh.", "Tunnelling between branches is in the conductivity, and is left out of the shares of the heat and of the medians.", "Wavevectors q are in the reciprocal axes of the conventional cell.", "The remaining notes are on the crystal's structure and ground state.", "The gap in r²SCAN is typically 20 to 30% too narrow, by our tests."], "caution": "Some of these results are doubtful; see the notes after them.", "structure": {"cell": {"a": 7.324, "b": 8.245, "c": 12.676}, "sites": [["La", "8c", 0.2479, 0.1134, 0.0234], ["B", "8c", 0.1543, 0.66, 0.3274], ["B", "8c", 0.2392, 0.5899, 0.7286], ["O", "8c", 0.0732, 0.6032, 0.4139], ["O", "8c", 0.1907, 0.6729, 0.8202], ["O", "8c", 0.2063, 0.5702, 0.2407], ["O", "8c", 0.2281, 0.6435, 0.6305], ["F", "8c", 0.0689, 0.1342, 0.4505]], "relaxed_in": "r²SCAN", "starting_structure": "a calculated one from the Materials Project"}, "values": {"conductivity_W_per_m_K": null, "conductivity_by_axis_W_per_m_K": null, "isotopically_pure_conductivity_W_per_m_K": null, "conductivity_in_100_nm_grains_W_per_m_K": 2.5, "frequency_below_which_heat_is_carried_in_100_nm_grains_cm-1": {"50%": 399, "90%": 874}, "percent_of_heat_by_the_lowest_three_branches_in_100_nm_grains": 28, "lattice_thermal_diffusivity_mm2_per_s": null, "isochoric_heat_capacity_MJ_per_m3_K": 2.2, "heat_carriers": null, "frequency_below_which_heat_is_carried_cm-1": {"50%": 299, "90%": 872}, "percent_of_heat_by_frequency_cm-1": {"0 to 100": 41, "100 to 200": 6, "200 to 300": 3, "300 to 400": 4, "400 to 500": 9, "500 to 600": 11, "600 to 700": 7, "700 to 800": 4, "800 to 900": 6, "900 to 1000": 6, "over 1000": 4}, "percent_of_heat_by_branch": {"1": 13, "2": 11, "3": 9, "4": 5, "5": 1, "6": 0, "7 to 192": 62}, "modes_that_carry_the_most_heat": [{"branch": 2, "at": "q = (1/5, 1/5, 1/3)", "equivalent_wavevectors": 8, "frequency_cm-1": 50, "speed_km_per_s": 3.3, "lifetime_ps": 6.4, "percent_of_heat": 2.6}, {"branch": 2, "at": "q = (1/5, 0, 1/3)", "equivalent_wavevectors": 4, "frequency_cm-1": 46, "speed_km_per_s": 3.3, "lifetime_ps": 8.4, "percent_of_heat": 2.0}, {"branch": 3, "at": "q = (1/5, 0, 0)", "equivalent_wavevectors": 2, "frequency_cm-1": 45, "speed_km_per_s": 3.5, "lifetime_ps": 12, "percent_of_heat": 1.9}, {"branch": 1, "at": "q = (1/5, 1/5, 0)", "equivalent_wavevectors": 4, "frequency_cm-1": 34, "speed_km_per_s": 3.1, "lifetime_ps": 8.2, "percent_of_heat": 1.7}, {"branch": 2, "at": "q = (1/5, 1/5, 0)", "equivalent_wavevectors": 4, "frequency_cm-1": 40, "speed_km_per_s": 3.1, "lifetime_ps": 7.4, "percent_of_heat": 1.5}, {"branch": 3, "at": "q = (0, 0, 1/3)", "equivalent_wavevectors": 2, "frequency_cm-1": 34, "speed_km_per_s": 3.7, "lifetime_ps": 8.4, "percent_of_heat": 1.5}, {"branch": 3, "at": "q = (1/5, 1/5, 1/3)", "equivalent_wavevectors": 8, "frequency_cm-1": 58, "speed_km_per_s": 3.5, "lifetime_ps": 4.4, "percent_of_heat": 1.5}, {"branch": 2, "at": "q = (1/5, 0, 0)", "equivalent_wavevectors": 2, "frequency_cm-1": 21, "speed_km_per_s": 2.3, "lifetime_ps": 21, "percent_of_heat": 1.5}], "heat_capacity_weighted_anharmonic_linewidth_percent_of_frequency": 3.5, "cubic_forces_at_classical_thermal_displacements_percent_of_harmonic": 13, "four_phonon_percent_of_heat_carrying_phonons_scattering": null, "tunnelling_percent_of_conductivity": null}, "ground_state": {"method": "r²SCAN", "program": "dft", "energy_above_hull_meV_per_atom": 17, "magnetic_order": "none"}, "notes_on_the_results": {"notes": ["The isotopes' scattering is by Tamura's formula, with each atom's density of modes from our own sum over 5,208 wavevectors, in place of phono3py's widths.", "The four-phonon rates are our own sum of the golden rule. Beside the quartic constants, their amplitude has the cubic ones in second order, which cancel much of the quartic term where stiff bonds swing.", "Resonances, which the three-phonon rates already count, are subtracted from the four-phonon ones, and a rate that then falls below zero is set to zero.", "The values by direction aren't settled, since the mesh of phonons is too coarse for them.", "The bulk crystal's mean conductivity isn't settled, since in the relaxation-time approximation it changes by 14% between a coarser mesh of phonons and this one. That goes for the figures that rest on it too, and the value in grains and the shares of the heat are only rough.", "The conductivity would be 5% higher without four-phonon scattering, and 1% lower in the relaxation-time approximation.", "Our own correction for the longest sound waves, which phono3py's mesh samples poorly, gives 8% of the conductivity.", "The grains' walls are taken to scatter every phonon. The conductivity in grains includes 0.53 W/(m K) of tunnelling, which was calculated again with the walls' scattering added to the modes' widths.", "Tunnelling isn't calculated again for the mean values without four-phonon scattering and with one isotope of each element, but is held at 0.53 W/(m K).", "By the fitted force constants, the lowest optical mode at Γ is 36 cm⁻¹, moving the atoms mostly along a, with 70% of its kinetic energy on La and 18% on O; and the lowest mode of the waves that double the cell, at q = (0, 0, 1/2), is 24 cm⁻¹, moving the atoms mostly along a, with 62% of its kinetic energy on La and 23% on O. Under 40 cm⁻¹ the fit can be off by tens of cm⁻¹, and can hide a weak instability. A mode can be low because its atoms are heavy, so these shares needn't show which atom is held most loosely.", "A separate calculation of its harmonic spectrum, by frozen waves, found no imaginary mode at its own wavevectors."]}, "run_times": {"this_property": ["Drawing of randomly displaced supercells: 6 s on 4 vCPUs (AMD EPYC).", "r²SCAN single point, 40 runs: from 18 s (192 atoms, 2 k-points) to 61 s (320 atoms, 2 k-points) on 16 vCPUs (AMD EPYC), summing to 24 min.", "r²SCAN DFPT permittivity and Born charges with their ground state (64 atoms, 18 k-points, further k-points of its own for the field's response): 36 s on 16 vCPUs (AMD EPYC).", "phono3py and our own script, phonon Boltzmann transport with three-phonon scattering and randomly sampled four-phonon processes, after a fit of force constants to given forces (64 atoms, 75 three-phonon q-points): 30 min on 16 vCPUs (AMD EPYC).", "Together these used 15 vCPU-hours."]}}